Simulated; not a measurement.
{"formula": "BaCo6As4", "space_group": "I4/mmm", "property": "electric field gradients and quadrupole couplings", "method": {"name": "r²SCAN", "program": "dft", "known_error": "In our tests on 74 crystals, 83 quadrupole couplings of various elements lay typically 10% from the measured ones, and within 25% four times in five, though small ones can be far off."}, "notes": ["The gradients are for atoms at rest. Vzz is the tensor's principal value of largest size. A coupling is the size of eQVzz/h, for the isotope's tabulated quadrupole moment Q (Stone, IAEA, INDC(NDS)-0833, 2021). A site's number counts its element's sites in the structure's order.", "The remaining notes are on the crystal's structure and ground state.", "r²SCAN puts the magnetic metals Cr, Fe and Co too low in energy beside many of their compounds, so one that has been made can seem unstable, most of all where that element is among its competing phases."], "caution": "Some of these results are doubtful; see the notes after them.", "values": {"sites": {"Ba": {"Vzz_1e21_V_per_m2": -11.3, "asymmetry": 0.0, "isotope": "137Ba", "quadrupole_coupling_size_MHz": 64.5, "highest_NQR_line_MHz": 32.3}, "Co1": {"Vzz_1e21_V_per_m2": -0.61, "asymmetry": 0.0, "isotope": "59Co", "quadrupole_coupling_size_MHz": 6.21, "highest_NQR_line_MHz": 1.33}, "Co2": {"Vzz_1e21_V_per_m2": 0.85, "asymmetry": 0.85, "isotope": "59Co", "quadrupole_coupling_size_MHz": 8.66, "highest_NQR_line_MHz": 1.71}, "As1": {"Vzz_1e21_V_per_m2": 0.25, "asymmetry": 0.0, "Vzz_axis": "along c", "isotope": "75As", "quadrupole_coupling_size_MHz": 1.91, "highest_NQR_line_MHz": 0.957}, "As2": {"Vzz_1e21_V_per_m2": -3.24, "asymmetry": 0.0, "Vzz_axis": "along c", "isotope": "75As", "quadrupole_coupling_size_MHz": 24.4, "highest_NQR_line_MHz": 12.2}}}, "structure": {"cell": {"a": 3.791, "c": 23.811}, "sites": [["Ba", "2a", 0, 0, 0], ["Co", "4d", 0, 0.5, 0.25], ["Co", "8g", 0, 0.5, 0.1376], ["As", "4e", 0, 0, 0.1945], ["As", "4e", 0, 0, 0.416]], "relaxed_in": "r²SCAN", "starting_structure": "a calculated one from the Alexandria database"}, "ground_state": {"method": "r²SCAN", "program": "dft", "energy_above_hull_meV_per_atom": 100, "magnetic_order": "none"}, "notes_on_the_results": {"notes": ["By Löwdin's projections, As1's p orbital along the axis of Vzz holds 1.27 electrons, and the two across it 1.27 each on average; As2's p orbital along the axis of Vzz holds 1.29 electrons, and the two across it 1.25 each on average. These counts move charge from anions to cations, so they compare only between sites with like neighbours, and to about 0.03 electron. In our tests an imbalance of under 0.2 electron followed the gradient poorly.", "At Ba, Co1 and Co2, a coarser mesh of k-points may change the gradient by up to a quarter, or by 0.04 × 10²¹ V/m² where it is small.", "Where the asymmetry is near 1, Vzz's sign and axis say little."]}, "run_times": {"this_property": ["r²SCAN single point with electric field gradients (11 atoms, 1,152 k-points): 18 s on 16 vCPUs (AMD EPYC).", "r²SCAN single point with electric field gradients (11 atoms, 675 k-points): 27 s on 4 vCPUs (AMD EPYC).", "r²SCAN single point (11 atoms, 675 k-points): 40 s on 4 vCPUs (AMD EPYC).", "Together these used 9.3 vCPU-minutes."]}}